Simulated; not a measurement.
{"formula": "Fe2VAl", "space_group": "Fm-3m", "property": "infrared spectrum", "method": {"name": "r²SCAN, from the harmonic vibrations at Γ and the Born charges", "program": "dft", "known_error": "In our tests of r²SCAN on 200 measured infrared and Raman lines of 41 crystals, half of the frequencies were within 1.6% and nine in ten within 7%, soft ones worst, but no intensity was compared with a measurement."}, "notes": ["By symmetry, the optical modes are T2g, seen in Raman spectra alone; and 2T1u, seen in infrared spectra alone.", "The lines are at their harmonic, transverse frequencies. Stability away from Γ wasn't calculated. Intensities are areas, averaged over directions and for a mole of the formula as it's written. A relative one has the largest as 100, and is null where symmetry forbids the line. Only the main shares of the kinetic energy are given.", "The remaining notes are on the crystal's structure and ground state.", "In an intermetallic compound, boride, carbide or silicide of a transition metal, the gap in r²SCAN can be too wide as well as too narrow."], "caution": "Some of these results are doubtful; see the notes after them.", "structure": {"cell": {"a": 5.657}, "sites": [["Fe", "8c", 0.25, 0.25, 0.25], ["V", "4a", 0, 0, 0], ["Al", "4b", 0.5, 0.5, 0.5]], "relaxed_in": "r²SCAN", "starting_structure": "a calculated one from the Materials Project"}, "values": {"infrared_active_lines": 2, "strongest_line_cm-1": null}, "ground_state": {"method": "r²SCAN", "program": "dft", "energy_above_hull_meV_per_atom": 0, "magnetic_order": "none"}, "notes_on_the_results": {"notes": ["In r²SCAN the gap is only 0.17 eV, under the 0.3 eV that we ask of an infrared spectrum. So the spectrum's numbers are only as calculated, and none but the number of lines counts as a value.", "The Born charges, as means over directions and each element's atoms, are −5.41 for Fe, 7.83 for V and 2.99 for Al. A flat surface's strongest phonon polariton, at which the permittivity is −1, lies at 435 cm⁻¹."]}, "run_times": {"this_property": ["r²SCAN DFPT Γ-point phonons, permittivity and Born charges with their ground state (4 atoms, 9×9×9 k-mesh, 9×9×9 k-mesh for the density and further k-points of its own for the field's response): 22 s on 4 vCPUs (AMD EPYC)."]}}